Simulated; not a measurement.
{"material": "amorphous SiO₂/largely crystalline HfO₂ with an oxide layer of 75% Zr and 25% Nb", "family": "dipole layers between amorphous silica and largely crystalline hafnia", "design": {"dopant": "Nb", "codopant": "Zr", "share": 75}, "added_cations_1e14_per_cm2": {"Nb": 1.81, "Zr": 5.44}, "method": "Learned potentials made this structure. NEP89 quenched the two films, and PET-MAD relaxed them, and then, with every mass set to 25 u, melted the middle of the stack at 5000 K, held it at 3200 K for 4.5 ps, cooled it to 1400 K in 9 ps and then to 100 K, and relaxed it. r²SCAN at 500 eV (PAW, Γ point, dipole correction) then relaxed it for up to 12 steps, towards 0.12 eV/Å. Atoms tagged 0 stayed where the potentials put them, and those tagged 2 moved as one body. The undoped stacks' and crystalline oxides' values were calculated beforehand in the DFT code, with the same PAW files. A threshold shift is the vacuum step of a blank, which is the same stack with a layer of HfO₂, less this stack's.", "check_against_measurements": "This method missed its check: for six elements, differences between mean shifts were 0.32 V off, where 0.25 was allowed and predicting no change gives 0.44. That supports a large change's direction, and not its size. The other quantities are unchecked. No measured shift was compared for Nb. No measured shift was compared for Zr.", "limits": "There is no silicon channel, gate metal or fixed charge, and the layer was put at the interface by hand. The potentials have no explicit long-range electrostatics. PET-MAD's energies favour large dipoles more than r²SCAN's do, so it probably exaggerates differences between layers. The slab's free faces can set its gap. The melt's height is fixed by an assumed volume for each oxide, which the added thickness mostly repeats.", "note": "This is one small glass. Its step scatters from glass to glass by 0.6 to 1.2 V, depending on the layer, so only the mean of many is a prediction. A state's shares are as the DFT code divides it among the atoms, and another division would give other shares.", "zero_of_the_shifts": "The blank only adds HfO₂ to HfO₂, which should shift nothing, yet its vacuum step lies 0.26 ± 0.05 V from that of the stack with no layer, for an unknown cause. So the zero of these shifts is unsure by about that much, and those from the blank were mostly more negative than the measured ones. This layer's mean shift is negative from the blank and positive from the stack with no layer, so the calculation doesn't show which way it moves a threshold.", "threshold_shift_of_all_cells_V": {"mean": -0.087, "standard_error": 0.065, "cells": 128, "mean_from_the_stack_with_no_layer": 0.178}, "r2SCAN": {"vacuum_step_hafnia_less_silica_eV": -1.751, "slab_gap_eV": 3.848, "highest_filled_state_shares": {"Si": 0.0, "O": 0.95, "Hf": 0.04, "Nb": 0.0, "Zr": 0.01}, "lowest_empty_state_shares": {"Si": 0.01, "O": 0.33, "Hf": 0.01, "Nb": 0.58, "Zr": 0.07}, "threshold_shift_V": 0.271, "largest_force_left_eV_per_angstrom": 0.41, "dopants": {"Nb": {"effective_coordination_number": 4.69, "oxygen_bond_angstrom": 1.915, "share_of_its_oxygens_on_Si": 0.5, "share_of_its_oxygens_on_Hf": 0.3}, "Zr": {"effective_coordination_number": 5.84, "oxygen_bond_angstrom": 2.103, "share_of_its_oxygens_on_Si": 0.14, "share_of_its_oxygens_on_Hf": 0.83}}, "Si_O_Si_bridges": 42, "oxygens_on_one_Si": 12, "O_O_bonds": 0}, "structure_from_the_learned_potentials": {"cell_angstrom": [10.5, 10.5, 29.0], "elements": "Si O Si O O O O O O Si O O Si O O O Si O O O Si O O O Si O O O O O Si O Si Si Si Si Si Si O O O O O Si Si O O O Si O O Si O Si Si O O Si O Si O O O O Si O O O O O Si O O Hf O O O O O O O O Hf Hf O Hf O O Hf O O O O O O O O O Hf Hf Hf Hf Hf Hf Hf O Hf O O O O O Hf Hf Hf Hf O O O Hf O O O Hf O O O Hf O O O O O Hf Hf O O O O Hf O Hf O O O O O O Nb O O O O O O Nb Zr Zr O O O O O Zr O Zr Zr O Zr", "tags": "0010100110000100011111110000010100001110001101101101011001100100011011102112212211121121212121122212121112211112112122112222112222121221121212211111111111111111111111111", "positions_angstrom": [[4.132, 8.754, 5.815], [2.688, 8.373, 5.113], [0.817, 10.17, 12.775], [7.721, 10.191, 6.176], [1.094, 9.31, 11.381], [3.812, 10.216, 6.423], [1.936, 1.716, 5.933], [3.991, 3.268, 9.956], [2.125, 9.953, 13.735], [5.612, 3.394, 6.527], [0.353, 2.418, 8.023], [10.269, 0.332, 6.529], [8.254, 7.881, 8.35], [9.136, 3.013, 10.155], [8.756, 3.938, 7.785], [3.432, 5.638, 8.233], [9.342, 2.672, 8.617], [1.741, 2.328, 10.555], [1.868, 7.274, 12.8], [3.803, 0.776, 10.693], [4.867, 8.189, 10.816], [6.312, 4.644, 10.212], [8.343, 5.289, 11.47], [1.413, 6.85, 10.082], [0.407, 1.832, 6.485], [3.043, 1.366, 8.203], [9.001, 9.326, 8.333], [4.945, 4.82, 6.104], [0.233, 7.231, 5.435], [9.418, 4.258, 15.37], [9.237, 6.753, 5.873], [3.777, 7.742, 9.662], [8.638, 3.799, 6.159], [2.546, 6.866, 8.858], [3.883, 5.871, 6.678], [1.753, 7.31, 5.96], [0.973, 7.665, 11.455], [6.166, 4.61, 15.258], [5.708, 9.593, 10.539], [9.83, 2.774, 5.658], [2.514, 5.866, 5.783], [5.71, 3.415, 8.131], [0.216, 3.917, 11.966], [1.262, 2.646, 12.087], [7.04, 8.724, 5.957], [6.801, 5.815, 14.388], [0.524, 1.243, 12.534], [8.46, 1.379, 8.139], [5.59, 3.294, 9.709], [8.49, 2.974, 12.683], [4.424, 7.41, 6.703], [9.267, 8.014, 13.301], [5.634, 8.903, 5.153], [7.103, 6.001, 10.636], [9.162, 3.894, 11.508], [9.16, 6.843, 7.496], [8.917, 5.226, 5.445], [3.101, 1.913, 9.776], [7.893, 7.052, 9.672], [3.354, 1.25, 6.634], [6.888, 8.104, 7.479], [9.924, 7.407, 11.91], [7.098, 3.296, 5.862], [4.581, 2.198, 6.123], [8.854, 0.055, 7.289], [2.264, 3.07, 13.282], [5.684, 0.855, 12.674], [1.863, 7.658, 7.58], [7.676, 8.315, 13.396], [5.913, 6.967, 11.195], [5.384, 0.623, 11.1], [8.114, 7.74, 5.21], [9.133, 1.429, 23.832], [6.742, 1.499, 18.428], [8.117, 6.577, 18.152], [6.324, 1.427, 23.883], [9.134, 4.932, 23.83], [8.036, 8.393, 20.219], [1.394, 3.178, 22.071], [3.889, 8.428, 23.834], [5.999, 6.618, 19.565], [1.321, 1.941, 16.053], [1.214, 8.341, 17.454], [10.428, 10.176, 23.459], [10.324, 8.97, 16.27], [3.873, 3.022, 19.715], [3.884, 1.434, 23.828], [8.019, 4.916, 20.218], [7.761, 1.429, 22.36], [7.625, 10.007, 18.318], [3.925, 6.677, 21.874], [7.021, 4.888, 16.623], [9.14, 8.43, 23.833], [4.571, 4.497, 15.426], [2.559, 6.833, 18.158], [3.881, 4.932, 23.834], [6.323, 4.927, 23.884], [3.919, 3.185, 21.874], [6.62, 4.902, 18.619], [5.178, 6.678, 23.459], [6.668, 8.142, 18.286], [2.513, 4.93, 22.358], [9.384, 3.241, 19.713], [9.399, 6.77, 19.742], [3.988, 6.763, 19.699], [6.644, 3.179, 22.07], [10.431, 6.678, 23.455], [2.463, 7.919, 15.775], [6.766, 0.865, 16.382], [7.879, 1.341, 20.176], [10.468, 1.457, 19.914], [9.17, 3.177, 21.876], [6.255, 7.786, 14.756], [2.638, 3.136, 15.239], [7.761, 4.929, 22.359], [3.548, 10.115, 19.665], [9.173, 10.177, 21.875], [1.074, 4.929, 23.881], [4.988, 9.414, 14.671], [9.26, 10.244, 19.71], [1.074, 1.428, 23.887], [6.33, 8.43, 23.885], [6.647, 10.178, 22.067], [5.173, 3.179, 23.457], [5.796, 3.236, 19.363], [4.519, 5.246, 18.168], [6.649, 6.68, 22.073], [5.181, 10.177, 23.458], [1.397, 10.179, 22.071], [3.924, 10.175, 21.876], [0.089, 6.387, 17.439], [9.174, 6.68, 21.873], [2.648, 3.058, 18.158], [2.516, 8.43, 22.36], [2.51, 1.429, 22.36], [2.696, 1.434, 20.264], [2.865, 4.902, 20.152], [1.4, 6.68, 22.065], [2.731, 8.346, 20.312], [10.424, 3.177, 23.46], [10.426, 8.498, 19.213], [7.766, 8.429, 22.361], [1.08, 8.427, 23.882], [2.111, 10.102, 18.167], [4.102, 8.506, 12.216], [0.079, 5.114, 19.861], [6.658, 3.098, 14.739], [7.987, 3.122, 18.24], [3.114, 8.283, 13.833], [9.788, 0.533, 17.781], [9.022, 1.2, 14.973], [0.13, 3.377, 18.095], [4.873, 8.742, 19.004], [9.595, 6.969, 14.511], [4.046, 1.774, 15.38], [8.552, 2.889, 14.53], [8.748, 10.149, 16.331], [3.74, 6.264, 16.377], [2.152, 4.872, 16.269], [5.49, 7.354, 16.742], [10.017, 9.471, 13.481], [7.69, 8.31, 16.217], [4.852, 1.028, 18.934], [9.004, 6.162, 16.177], [4.358, 6.907, 14.42], [1.14, 1.555, 17.984], [5.527, 0.844, 14.699], [6.152, 1.866, 10.297], [1.508, 4.872, 18.31]]}, "structure_after_r2SCAN": {"cell_angstrom": [10.5, 10.5, 29.0], "elements": "Si O Si O O O O O O Si O O Si O O O Si O O O Si O O O Si O O O O O Si O Si Si Si Si Si Si O O O O O Si Si O O O Si O O Si O Si Si O O Si O Si O O O O Si O O O O O Si O O Hf O O O O O O O O Hf Hf O Hf O O Hf O O O O O O O O O Hf Hf Hf Hf Hf Hf Hf O Hf O O O O O Hf Hf Hf Hf O O O Hf O O O Hf O O O Hf O O O O O Hf Hf O O O O Hf O Hf O O O O O O Nb O O O O O O Nb Zr Zr O O O O O Zr O Zr Zr O Zr", "tags": "0010100110000100011111110000010100001110001101101101011001100100011011102112212211121121212121122212121112211112112122112222112222121221121212211111111111111111111111111", "positions_angstrom": [[4.132, 8.754, 5.815], [2.688, 8.373, 5.113], [0.72, 10.069, 12.727], [7.721, 10.191, 6.176], [1.023, 9.309, 11.296], [3.812, 10.216, 6.423], [1.936, 1.716, 5.933], [4.005, 3.166, 10.005], [2.007, 9.783, 13.677], [5.612, 3.394, 6.527], [0.353, 2.418, 8.023], [10.269, 0.332, 6.529], [8.254, 7.881, 8.35], [9.146, 2.984, 10.167], [8.756, 3.938, 7.785], [3.432, 5.638, 8.233], [9.342, 2.672, 8.617], [1.711, 2.147, 10.501], [1.742, 7.222, 12.629], [3.828, 0.638, 10.608], [4.884, 8.1, 10.691], [6.343, 4.513, 10.259], [8.39, 5.231, 11.428], [1.386, 6.802, 10.0], [0.407, 1.832, 6.485], [3.043, 1.366, 8.203], [9.001, 9.326, 8.333], [4.945, 4.82, 6.104], [0.233, 7.231, 5.435], [9.646, 4.094, 15.221], [9.237, 6.753, 5.873], [3.766, 7.734, 9.573], [8.638, 3.799, 6.159], [2.546, 6.866, 8.858], [3.883, 5.871, 6.678], [1.753, 7.31, 5.96], [0.909, 7.668, 11.293], [6.076, 4.176, 14.694], [5.747, 9.447, 10.302], [9.83, 2.774, 5.658], [2.514, 5.866, 5.783], [5.71, 3.415, 8.131], [0.293, 3.828, 11.922], [1.231, 2.479, 12.017], [7.04, 8.724, 5.957], [6.56, 5.419, 13.797], [0.403, 1.128, 12.482], [8.46, 1.379, 8.139], [5.594, 3.208, 9.695], [8.617, 2.949, 12.791], [4.424, 7.41, 6.703], [9.128, 7.857, 12.944], [5.634, 8.903, 5.153], [7.115, 5.901, 10.603], [9.211, 3.833, 11.547], [9.16, 6.843, 7.496], [8.917, 5.226, 5.445], [3.107, 1.822, 9.772], [7.845, 6.987, 9.627], [3.354, 1.25, 6.634], [6.888, 8.104, 7.479], [9.812, 7.496, 11.52], [7.098, 3.296, 5.862], [4.581, 2.198, 6.123], [8.854, 0.055, 7.289], [2.357, 2.747, 13.134], [5.783, 0.549, 12.445], [1.863, 7.658, 7.58], [7.555, 8.179, 13.046], [5.872, 6.851, 11.124], [5.426, 0.456, 10.885], [8.114, 7.74, 5.21], [9.197, 0.879, 23.302], [6.843, 0.987, 17.937], [8.165, 6.083, 17.627], [6.388, 0.877, 23.352], [9.198, 4.382, 23.3], [8.075, 7.848, 19.676], [1.458, 2.628, 21.541], [3.954, 7.878, 23.303], [6.096, 6.096, 19.034], [1.418, 1.357, 15.718], [1.27, 7.881, 17.211], [10.492, 9.626, 22.929], [10.171, 7.975, 15.999], [4.002, 2.502, 19.165], [3.948, 0.884, 23.298], [8.068, 4.369, 19.644], [7.826, 0.879, 21.83], [7.818, 9.526, 17.802], [3.989, 6.127, 21.344], [7.062, 4.406, 15.997], [9.204, 7.88, 23.303], [4.497, 4.11, 14.983], [2.633, 6.365, 17.737], [3.945, 4.382, 23.304], [6.387, 4.377, 23.354], [3.983, 2.635, 21.344], [6.675, 4.432, 18.002], [5.242, 6.128, 22.929], [6.775, 7.671, 17.794], [2.577, 4.38, 21.828], [9.422, 2.693, 19.198], [9.482, 6.167, 19.227], [4.102, 6.245, 19.204], [6.708, 2.629, 21.54], [10.495, 6.128, 22.925], [2.434, 7.586, 15.502], [6.964, 0.302, 15.92], [7.946, 0.847, 19.655], [10.488, 0.885, 19.385], [9.234, 2.627, 21.346], [6.163, 7.37, 14.315], [2.71, 2.671, 15.081], [7.825, 4.379, 21.829], [3.696, 9.595, 19.195], [9.237, 9.627, 21.345], [1.139, 4.379, 23.351], [4.912, 9.042, 14.452], [9.366, 9.652, 19.211], [1.138, 0.877, 23.356], [6.394, 7.88, 23.355], [6.712, 9.628, 21.537], [5.238, 2.629, 22.927], [5.922, 2.748, 18.785], [4.579, 4.736, 17.682], [6.713, 6.13, 21.543], [5.245, 9.627, 22.928], [1.462, 9.629, 21.541], [3.988, 9.625, 21.346], [0.166, 5.906, 17.34], [9.238, 6.13, 21.343], [2.805, 2.57, 17.598], [2.581, 7.88, 21.829], [2.574, 0.879, 21.83], [2.741, 0.934, 19.696], [2.944, 4.364, 19.653], [1.464, 6.13, 21.535], [2.835, 7.829, 19.8], [10.488, 2.627, 22.929], [10.551, 7.964, 18.971], [7.83, 7.879, 21.83], [1.145, 7.877, 23.352], [2.301, 9.582, 17.734], [4.064, 8.449, 12.044], [0.127, 4.494, 19.51], [6.569, 2.643, 14.341], [8.105, 2.562, 17.588], [3.076, 8.145, 13.654], [10.185, -0.351, 17.247], [9.231, 1.075, 14.938], [0.266, 2.808, 17.699], [5.013, 8.245, 18.544], [9.455, 6.613, 13.906], [4.204, 1.39, 15.268], [8.559, 2.732, 14.641], [8.922, 9.67, 15.793], [3.701, 5.846, 15.922], [2.109, 4.477, 15.912], [5.524, 6.836, 16.288], [9.895, 9.287, 13.457], [7.678, 7.876, 15.736], [4.964, 0.548, 18.492], [9.235, 6.078, 15.768], [4.21, 6.594, 14.021], [1.308, 0.992, 17.636], [5.594, 0.463, 14.41], [6.166, 1.74, 10.152], [1.554, 4.363, 17.933]]}, "run_times": ["melt and quench of 2 cells with the learned potential PET-MAD, 64 runs (169 atoms): 2,537 to 5,374 s each on 4 vCPUs (AMD EPYC, Intel Xeon).", "r²SCAN relaxation, 128 runs (169 atoms): 93 to 1,081 s each on 16 vCPUs (AMD EPYC, Intel Xeon).", "HSE06 single point, 4 runs (169 atoms): 486 to 819 s each on 16 vCPUs (AMD EPYC, Intel Xeon)."]}